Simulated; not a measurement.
{"formula": "SrNi2Ge2", "space_group": "P4/nmm", "property": "electric field gradients and quadrupole couplings", "method": {"name": "r²SCAN", "program": "our DFT code", "known_error": "In our tests on 74 crystals, 83 quadrupole couplings of various elements lay typically 10% from the measured ones, and within 25% four times in five, though small ones can be far off."}, "notes": ["The gradients are for atoms at rest. Vzz is the tensor's principal value of largest size. A coupling is the size of eQVzz/h, for the isotope's tabulated quadrupole moment Q (Stone, IAEA, INDC(NDS)-0833, 2021). A site's number counts its element's sites in the structure's order."], "caution": "Some of these results are doubtful; see the notes after them.", "values": {"sites": {"Sr": {"Vzz_1e21_V_per_m2": 1.06, "asymmetry": 0.0, "isotope": "87Sr", "quadrupole_coupling_size_MHz": 7.84, "highest_NQR_line_MHz": 1.31}, "Ni1": {"Vzz_1e21_V_per_m2": 0.42, "asymmetry": 0.0, "isotope": "61Ni", "quadrupole_coupling_size_MHz": 1.63, "highest_NQR_line_MHz": 0.816}, "Ni2": {"Vzz_1e21_V_per_m2": -2.68, "asymmetry": 0.0, "isotope": "61Ni", "quadrupole_coupling_size_MHz": 10.5, "highest_NQR_line_MHz": 5.24}, "Ge1": {"Vzz_1e21_V_per_m2": -10.4, "asymmetry": 0.0, "Vzz_axis": "along c", "isotope": "73Ge", "quadrupole_coupling_size_MHz": 49.5, "highest_NQR_line_MHz": 8.25}, "Ge2": {"Vzz_1e21_V_per_m2": 1.45, "asymmetry": 0.0, "Vzz_axis": "along c (towards a neighbouring Ni)", "isotope": "73Ge", "quadrupole_coupling_size_MHz": 6.86, "highest_NQR_line_MHz": 1.14}}}, "structure": {"origin_choice": 2, "cell": {"a": 4.185, "c": 9.845}, "sites": [["Sr", "2c", 0.25, 0.25, 0.2495], ["Ni", "2a", 0.75, 0.25, 0], ["Ni", "2c", 0.25, 0.25, 0.6231], ["Ge", "2b", 0.75, 0.25, 0.5], ["Ge", "2c", 0.25, 0.25, 0.8807]], "relaxed_in": "r²SCAN", "starting_structure": "a calculated one from the Alexandria database"}, "ground_state": {"method": "r²SCAN", "program": "our DFT code", "energy_above_hull_meV_per_atom": 40, "magnetic_order": "none"}, "notes_on_the_results": {"notes": ["By Löwdin's projections, Ge1's p orbital along the axis of Vzz holds 1.13 electrons, and the two across it 0.89 each on average; Ge2's p orbital along the axis of Vzz holds 1.03 electrons, and the two across it 1.05 each on average. These counts move charge from anions to cations, so they compare only between sites with like neighbours, and to about 0.03 electron. In our tests such counts followed large changes of a gradient, but not always those of about 10%.", "The gradient at Ni1 and Ni2 is less sure than the known error says. In our repeats of gradients over 0.3 × 10²¹ V/m² that passed our other checks, our DFT code's and VASP's sizes differed by over a quarter at 17 of 48 sites of Ni and 12 of 44 of Ir, against 4% of all others.", "At Sr, Ni1 and Ni2, a coarser mesh of k-points may change the gradient by up to a quarter, or by 0.04 × 10²¹ V/m² where it is small.", "The remaining notes are on the crystal's structure and ground state.", "The crystal lies 40 meV per atom above another structure of this formula, one from the Materials Project in space group I4/mmm."]}, "run_times": {"this_property": ["Our DFT code, r²SCAN single point with electric field gradients, 2 runs (10 atoms): 6 s (1,152 k-points) and 11 s (2,352 k-points) on 16 vCPUs (AMD EPYC).", "Our DFT code, r²SCAN single point (10 atoms, 576 k-points): 22 s on 4 vCPUs (AMD EPYC).", "Together these used 6.0 vCPU-minutes."]}}